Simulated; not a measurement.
{"formula": "Hf2Zr3Rh3", "space_group": "Immm", "property": "Bader charges", "method": {"name": "r²SCAN, with Bader's analysis of the density", "program": "our DFT code", "known_error": "In our tests on over 100 crystals, our DFT code's and VASP's mean charges of an element differed by 0.01 e in the median, and by about 0.3 e at most, in perchlorates, where our DFT code's match a calculation with all the electrons."}, "notes": ["Sites are numbered by element in the order of the structure's list, and are given only where an element's atoms differ by 0.05 e or more.", "A Bader charge is not an oxidation state: in a salt it's usually smaller, and in an alloy it also counts how the atoms share the space.", "Our own script averages the atoms' charges, and gives any maximum of the density on a bond between two like atoms of a non-metal or metalloid to those atoms.", "Electrons between the atoms, as in an electride, count as an atom's unless the density has a maximum there.", "The values leave out spin–orbit coupling."], "values": {"mean_charges_e": {"Hf": 0.5, "Zr": 1.39, "Rh": -1.72}, "charges_of_unlike_sites_e": {"Zr1": 1.56, "Zr2": 1.3, "Rh1": -1.55, "Rh2": -1.81}, "mean_basin_volumes_Å3": {"Hf": 18.3, "Zr": 14.6, "Rh": 22.9}}, "structure": {"cell": {"a": 3.407, "b": 4.729, "c": 18.511}, "sites": [["Hf", "4i", 0, 0, 0.2383], ["Zr", "2a", 0, 0, 0], ["Zr", "4j", 0.5, 0, 0.3806], ["Rh", "2c", 0.5, 0.5, 0], ["Rh", "4j", 0.5, 0, 0.1197]], "relaxed_in": "r²SCAN", "starting_structure": "a calculated one from the Alexandria database"}, "ground_state": {"method": "r²SCAN", "program": "our DFT code", "energy_above_hull_meV_per_atom": 100, "magnetic_order": "none"}, "run_times": {"this_property": ["Our DFT code, r²SCAN single point with Bader charges (8 atoms, 640 k-points): 96 s on 4 vCPUs (Intel Xeon)."]}}